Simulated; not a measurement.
{"fragment": "AlCl4", "formula": "AlCl4", "face": "Al₃Sc(111)", "about": "Part of a network of reactions for the thermal atomic layer deposition of Al3Sc on itself. The slab was cut from the crystal at rev-vdW-DF2's lattice (a = 4.094 Å), and is 7.3 Å thick, with its lowest 50% of atoms held and Al and Sc outermost. In rev-vdW-DF2 it had the lowest surface energy of 9 endings of 5 low-index faces that aren't polar, each in its smallest cell, at chemical potentials midway between those of the film's equilibria with its two neighbouring solids. In rev-vdW-DF2's tests of this slab with Cl, CO and an adatom, a finer k-mesh than the energies' moved an energy of adsorption by up to 0.03 eV (2.3%), a wider cell (where the site was the same) by 0.04 eV (2.8%), and more held layers by 0.11 eV (7.6%), where the percentages are of those energies' mean size.", "method": "Plane-wave PAW DFT. rev-vdW-DF2 made the structures and vibrations, from starts that learned potentials proposed, and r²SCAN+rVV10, optB88-vdW and RPBE are single points on those structures. optB88-vdW is close kin to rev-vdW-DF2, so their agreement shows little, and RPBE has no dispersion, so it binds large fragments too weakly. A star marks what is adsorbed. Each fragment is alone in its cell on a clean face, where a film that grows is crowded and rough. Energies are electronic, with no zero-point energy unless they say so. The slab is Al48Sc16, with its lowest 32 atoms held, in a cell of 1.16 nm² by 25 Å, with a dipole correction. Its k-mesh is 2×2 shifted for structures and 3×3 shifted for energies, which are extrapolated from a Gaussian smearing of 0.2 eV. Each energy had a search for lower electronic states. rev-vdW-DF2's also tested for a magnet, and the other methods have spin only where it found one. Free molecules and solids were relaxed in rev-vdW-DF2 too, in cells and meshes of their own, and each method has one cutoff for them and the slab. Atoms count as bonded within 1.22 times the sum of their covalent radii plus 0.1 Å, and hollows of different stacking aren't told apart. Wavenumbers are with the slab held still, so by the reduced mass the stretch of a bond to one of its atoms is too low, by up to about half where that atom is much the lighter.", "search": "The learned potential PET-MAD relaxed 112 starts, which were made by docking it at random sites. It then tried 96 changes to the lowest. Another learned potential relaxed 144 more starts. DFT relaxed 5 of the proposed structures.", "known_errors": ["Against 9 binding energies of H, O and small molecules on Ru, Rh and Ir, derived from measurements, the mean absolute error was 0.33 eV (29% of the mean size) in rev-vdW-DF2, 0.49 (43%) in r²SCAN+rVV10, 0.33 (29%) in optB88-vdW and 0.29 (25%) in RPBE. In rev-vdW-DF2, all of them were too strong. RPBE's error is mostly that of NH₃ and two alkanes, which it binds too weakly or not at all. In rev-vdW-DF2, 7 differences between them of over 0.2 eV (0.61 on average) were 25% off, and 100% had the right sign. So rev-vdW-DF2 missed our pass mark (0.2 eV and 25%, with differences under 50% off and 85% right in sign). Trends between faces are barely tested. No measured case had a halogen, a precursor or a large ligand, or was on Mo or a compound.", "In all 26 whole reactions that were checked against tabulated enthalpies (of metal halides, carbonyls and RuO₄), all four methods put the way from the gaseous precursor to the film too far uphill, by a mean 1.6 to 1.9 eV a molecule (47% to 57% of the mean size). Their spread doesn't show this error, and how it's shared among the steps is unknown.", "A random 75 early fragments were searched again, about three times as hard and from another seed. In rev-vdW-DF2 that found a state over 0.1 eV lower (3% of a mean formation energy) in 6 of them, by at most 0.8 eV. The larger ones among them had had about 50 to 65 starts on PET-MAD, where later ones have 112."], "first_starts_that_became_something_else_on_PET-MAD": {"AlCl3* + Cl*": 78, "AlCl2* + 2 Cl*": 5}, "formation_energy_eV": {"reaction": "Al(solid) + 4 HCl(g) → AlCl4* + 2 H2(g)", "rev-vdW-DF2": -5.92, "r²SCAN+rVV10": -6.12, "optB88-vdW": -6.38, "RPBE": -4.67, "range": "1.71 eV, 30% of their mean size (0.46 eV without RPBE)", "signs": "agree"}, "in_rev-vdW-DF2": {"bonded": "Cl to 1 Al; Cl to 1 Sc", "bonds_to_the_slab_Å": {"Cl2–Al(s)": [2.77], "Cl3–Sc(s)": [2.62]}, "own_bonds_Å": {"Al1–Cl2": 2.19, "Al1–Cl3": 2.22, "Al1–Cl4": 2.17, "Al1–Cl5": 2.1}, "bader_charge_e": -0.89, "bader_charges_e": {"Al1": 2.38, "Cl2": -0.84, "Cl3": -0.82, "Cl4": -0.83, "Cl5": -0.79}, "work_function_eV": {"clean": 4.43, "with_it": 5.28}, "d_band_centre_of_the_bonded_atoms_when_clean_eV": 1.95, "largest_move_of_a_slab_atom_Å": 0.13, "wavenumbers_cm-1": "23 32 41 52 59 85 110 130 162 164 193 319 406 440 549", "poses_and_their_eV_above_it_on_the_structures_mesh": [["Cl to 1 Al; Cl to 1 Sc", 0.0], ["Cl to 1 Sc; Cl to 1 Al (×2)", 0.01], ["Cl to 1 Sc (×3)", 0.03]], "structure_Å": "Al1 0.00 0.00 3.56; Cl2 -1.76 1.03 2.77; Cl3 1.72 0.97 2.54; Cl4 0.01 -2.06 2.87; Cl5 0.18 0.20 5.64; Al(s) -1.41 0.77 0.03; Sc(s) 1.51 0.84 -0.07"}, "doubts": ["Some of these results are doubtful; see the notes after them."], "notes_on_the_results": {"doubts": ["In DFT 1 of its 5 starts didn't stay whole, and the lowest of those became AlCl3* + Cl*, so this minimum may be a high and short-lived one, whose energy is no guide to how strongly the face binds it."]}, "run_times": ["a search for a fragment's poses with the learned potential PET-MAD (69 atoms): 587 s on 16 vCPUs (AMD EPYC).", "relaxations with a learned potential, and not DFT (69 atoms): 17 s on one shared H100.", "rev-vdW-DF2 relaxation of a slab, 6 runs (64 to 69 atoms): 17 to 127 s each on 16 vCPUs (AMD EPYC).", "rev-vdW-DF2 single point on a slab, with a search for lower electronic states, 4 runs (64 to 69 atoms): 14 to 260 s each on 16 vCPUs (AMD EPYC, Intel Xeon).", "r²SCAN+rVV10 single point on a slab, with a search for lower electronic states, 2 runs (64 to 69 atoms): 59 to 102 s each on 16 vCPUs (AMD EPYC).", "optB88-vdW single point on a slab, with a search for lower electronic states, 2 runs (64 to 69 atoms): 23 to 37 s each on 16 vCPUs (AMD EPYC).", "RPBE single point on a slab, with a search for lower electronic states, 2 runs (64 to 69 atoms): 12 to 31 s each on 16 vCPUs (AMD EPYC).", "rev-vdW-DF2 force constants of an adsorbate by finite differences in the DFT code (69 atoms): 333 s on 16 vCPUs (AMD EPYC)."]}